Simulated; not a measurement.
{"formula": "CaNiRh2C", "space_group": "P4/mmm", "property": "orbital make-up of the electronic states", "method": {"name": "r²SCAN, with Löwdin's projections of the states", "program": "our DFT code", "known_error": "In our tests on 61 crystals, our DFT code and VASP agreed within 0.05 eV on a centre and 1 point on a share nine times in ten, but another choice of orbitals often changes a share by 10 to 60% of itself, and typically moves a centre by 0.1 eV, or by 0.3 for an early metal's d and 0.7 for a metal's p."}, "notes": ["Our DFT code projects the states on free atoms' orbitals, made orthogonal by Löwdin's method, and our own script averages over energy, so counts and shares are approximate.", "A shell's centre is the mean energy of the middle 80% of its filled states, over all its element's atoms, and its marks are the means around their 10% and 90% points. Its count includes its share of the bonds, so a formally empty shell has one too.", "Energies are from the Fermi level, and states are counted down to −12 eV, or −17 for C 2p. A shell may have gaps between its marks, so its centre is a mean and needn't be a level. Weight in a distant band can pull a mark far out, and the centre too.", "Densities of states are of both spins, and are converged to about 5%, except beside narrow peaks and in dips. Those at the Fermi level are averaged over about 0.1 eV, so beside a steep edge they take in its tail.", "The rest of the states lies in shells that aren't named, such as most elements' outer s, or in no orbital, as between the atoms. Most metals' empty p shells aren't projected on, so their neighbours' counts and shares take in part of that weight.", "The empty d shell of Ca is projected on for the shares, and not for the counts.", "The d shell of Ca is wide enough to take in part of the neighbours' states, so its weight at the Fermi level can be too high."], "structure": {"cell": {"a": 4.133, "c": 3.914}, "sites": [["Ca", "1a", 0, 0, 0], ["Ni", "1c", 0.5, 0.5, 0], ["Rh", "2e", 0, 0.5, 0.5], ["C", "1d", 0.5, 0.5, 0.5]], "relaxed_in": "r²SCAN", "starting_structure": "a calculated one from the Alexandria database"}, "values": {"filled_shells": {"Ni 3d": {"electrons_per_atom": 8.8, "centre_eV": -1.86, "lower_mark_eV": -3.7, "upper_mark_eV": -0.7}, "Rh 4d": {"electrons_per_atom": 8.3, "centre_eV": -2.65, "lower_mark_eV": -5.2, "upper_mark_eV": -1.0}, "C 2p": {"electrons_per_atom": 3.3, "centre_eV": -5.57, "lower_mark_eV": -7.1, "upper_mark_eV": -2.7}}, "states_at_the_fermi_level_per_eV_per_atom": 0.13, "mean_states_per_eV_per_atom_in_ranges_from_the_fermi_level": {"−1.5 to 0 eV": 1.02, "−0.3 to 0 eV": 0.15, "0 to 0.3 eV": 0.22, "0 to 1.5 eV": 0.5}, "shares_at_the_fermi_level_percent": {"Rh 4d": 33, "Ni 3d": 30, "C 2p": 14, "Ca 3d": 5, "the rest": 18}, "states_at_the_fermi_level_per_eV_per_atom_of_its_element": {"Ca 3d": 0.035, "Ni 3d": 0.19, "Rh 4d": 0.11, "C 2p": 0.093}}, "ground_state": {"method": "r²SCAN", "program": "our DFT code", "energy_above_hull_meV_per_atom": 40, "magnetic_order": "none"}, "notes_on_the_results": {"notes": ["Within 1.5 eV of the Fermi level the density of states, per eV and atom and averaged over about 0.1 eV, is highest (2.11) at −1.25 eV. It stays above half of that from −2.43 to −1.02 eV, which reaches beyond those 1.5 eV. Within 1.5 eV of the Fermi level it is lowest (0.12) at −0.05 eV."]}, "run_times": {"this_property": ["Our DFT code, r²SCAN single point with density of states, 2 runs (5 atoms, 9×9×9 k-mesh, 4,352-point k-mesh for the density of states): 20 to 23 s each on 4 vCPUs (AMD EPYC).", "Of these, the runs added for the analysis of the shells (methods run: r²SCAN) used 80 vCPU-seconds.", "Of these, the runs added for the analysis of the Fermi level (methods run: r²SCAN) used 92 vCPU-seconds.", "A calculation may also rest on runs that weren't added for it."]}}